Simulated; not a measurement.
{"formula": "Al2Te2Se", "space_group": "Imm2", "property": "relaxed structure and formation energy", "method": {"name": "r²SCAN+rVV10", "program": "dft", "known_error": "On compounds with a large volume per atom in our tests, it missed measured formation enthalpies by 0.06 eV per atom and volumes by 1.7% on average. Its competing phases and elements may have used any of our builds. Put on one zero, their energies agreed within 0.13 meV per atom in nine of ten, but about one magnetic run in fifty ended in another state."}, "notes": ["A learned potential took the relaxation's first steps, and DFT finished it. No distortion of lower symmetry was looked for, except any that an order of spins or orbitals brings, so the crystal may be unstable against one.", "The values with spin–orbit coupling rest on a further run, with no atom moved. All the others leave it out.", "The hull is built from a list of measured and predicted phases of these elements, in the same method. Most of those were relaxed by a learned potential and then loosely by DFT, which in a few left the potential's cell as it was.", "The formation energy is relative to fcc Al, trigonal Te and trigonal Se.", "Our list of phases has no other structure of this formula, so none was compared.", "The gap in r²SCAN+rVV10 is typically 20 to 30% too narrow, by our tests."], "values": {"formation_energy_eV_per_atom": -0.668, "energy_above_hull_meV_per_atom": 22, "cohesive_energy_eV_per_atom": 3.71, "band_gap_eV": 2.23, "gap_is_direct": true, "least_direct_gap_eV": 2.23, "density_g_per_cm3": 4.33, "volume_Å3_per_atom": 29.8, "magnetic_order": "none", "formation_energy_with_spin_orbit_eV_per_atom": -0.66, "band_gap_with_spin_orbit_eV": 2.17, "least_direct_gap_with_spin_orbit_eV": 2.23, "dimensions_of_bonding": 3, "is_polar": true, "nearest_neighbours_Å": {"Al–Se": 2.33, "Al–Te": 2.65}, "neighbours": {"Al": "1 Se at 2.33 Å and 3 Te (1 at 2.65 and 2 at 2.66 Å) [AlSeTe₃ tetrahedron, angles 102 to 114°]", "Te": "3 Al (1 at 2.65 and 2 at 2.66 Å)", "Se": "2 Al at 2.33 Å (106° apart)"}, "shortest_distances_of_other_pairs_Å": {"Al–Al": 3.73}, "lowest_mixture_of_other_formulas": [{"formula": "Al2Te3", "space_group": "P2_1/c", "share_of_atoms": 0.5, "formation_energy_eV_per_atom": -0.526, "structure_is_from": "the Materials Project"}, {"formula": "Al2TeSe2", "space_group": "I4_1md", "share_of_atoms": 0.5, "formation_energy_eV_per_atom": -0.854, "structure_is_by_analogy": true}], "energy_above_that_mixture_meV_per_atom": 22}, "structure": {"cell": {"a": 4.132, "b": 12.202, "c": 5.91}, "sites": [["Al", "4d", 0, 0.1529, 0], ["Te", "4d", 0, 0.3427, 0.2169], ["Se", "2a", 0, 0, 0.2362]], "relaxed_in": "r²SCAN+rVV10", "before_relaxation": {"source": "a calculated one, made by putting other elements into a structure from the Materials Project or the Crystallography Open Database and relaxing it with the learned potential PET-OMat", "space_group": "Imm2", "cell": {"a": 4.194, "b": 12.343, "c": 6.051}, "sites": [["Al", "4d", 0, 0.1538, 0], ["Te", "4d", 0, 0.3419, 0.2212], ["Se", "2a", 0, 0, 0.2298]]}}, "notes_on_the_results": {"notes": ["Through its 3 Te and 1 Se, Al shares corners with 7 Al (Al–Se/Te–Al 102 to 109°).", "No moments survive from a start with parallel spins.", "The band gap is direct, at the zone-boundary point k = (0, 1, 0). Here k is in the reciprocal axes of the conventional cell."]}, "run_times": {"relaxation_and_ground_state": ["The learned potential PET-MAD, first guess at the structure, which DFT may not use (5 atoms): 12 s on 4 vCPUs (Intel Xeon).", "r²SCAN+rVV10 single point, 3 runs (5 atoms): from 7 s (64 k-points, spin-polarised) to 10 s (243 k-points) on 4 vCPUs (AMD EPYC), summing to 24 s.", "r²SCAN+rVV10 relaxation (5 atoms, 64 k-points, 6 steps): 12 s on 4 vCPUs (AMD EPYC).", "r²SCAN+rVV10 single point with band energies, 2 runs (5 atoms, 64 k-points): 7 s (bands at 23 k-points) and 13 s (bands at 93 k-points) on 4 vCPUs (AMD EPYC).", "r²SCAN+rVV10+SOC single point with band energies (5 atoms, 48 k-points, bands at 9 k-points): 15 s on 4 vCPUs (AMD EPYC).", "Together these used 5.5 vCPU-minutes."]}}